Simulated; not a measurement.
{"formula": "MnGa2O4", "space_group": "I-4", "property": "relaxed structure and formation energy", "method": {"name": "r²SCAN+U (U = 1.7 eV on Mn)", "program": "dft", "known_error": "On oxides and halides with a U in our tests, it missed measured formation enthalpies by 0.03 eV per atom and volumes by 1% on average. Its competing phases and elements may have used any of our builds. Put on one zero, their energies agreed within 0.13 meV per atom in nine of ten, but about one magnetic run in fifty ended in another state."}, "notes": ["A learned potential took the relaxation's first steps, and DFT finished it. No distortion of lower symmetry was looked for, except any that an order of spins or orbitals brings, so the crystal may be unstable against one.", "The hull is built from a list of measured and predicted phases of these elements, in the same method. Most of those were relaxed by a learned potential and then loosely by DFT, which in a few left the potential's cell as it was.", "The energies of the metals with a U, and of O₂, F₂ and Cl₂, each have a shift that is fitted to measured formation enthalpies.", "A label such as Ga1 counts that element's sites, in the structure's order.", "The formation energy is relative to Mn's fitted energy, α-Ga and O₂'s fitted energy.", "Its gap is called direct or indirect in the zone of the magnetic cell, which is twice as large as the crystal's primitive cell and folds its bands.", "In our tests on oxides of divalent Mn or Ni, the gap in r²SCAN with a U was mostly too narrow, by up to 1.8 eV.", "r²SCAN+U can choose the wrong magnetic order, or give one to a crystal that really has none."], "values": {"formation_energy_eV_per_atom": -2.052, "energy_above_hull_meV_per_atom": 113, "band_gap_eV": 1.98, "gap_is_direct": true, "least_direct_gap_eV": 1.98, "density_g_per_cm3": 4.52, "volume_Å3_per_atom": 13.58, "magnetic_order": "antiferromagnetic", "kind_of_order_is_decided_in_this_method": true, "net_moment_μB_per_formula_unit": 0.0, "dimensions_of_bonding": 3, "is_polar": false, "nearest_neighbours_Å": {"Ga–O": 1.84, "Mn–O": 2.08}, "neighbours": {"Mn": "4 O at 2.08 Å [MnO₄ tetrahedron, angles 103 to 123°]", "Ga1": "4 O at 1.85 Å [GaO₄ tetrahedron, angles 107 to 116°]", "Ga2": "4 O at 1.84 Å [GaO₄ tetrahedron, angles 105 to 112°]", "O": "2 Ga at 1.84 and 1.85 Å (119° apart) and 1 Mn at 2.08 Å"}, "shortest_distances_of_other_pairs_Å": {"Mn–Ga": 3.17, "Ga–Ga": 3.17}, "lowest_mixture_of_other_formulas": [{"formula": "Ga2O3", "space_group": "C2/m", "share_of_atoms": 0.714, "formation_energy_eV_per_atom": -2.176, "structure_is_from": "the Materials Project"}, {"formula": "MnO", "space_group": "Fm-3m", "share_of_atoms": 0.286, "formation_energy_eV_per_atom": -1.97, "structure_is_from": "the Materials Project"}], "energy_above_that_mixture_meV_per_atom": 65}, "structure": {"cell": {"a": 4.754, "c": 8.41}, "sites": [["Mn", "2a", 0, 0, 0], ["Ga", "2b", 0, 0, 0.5], ["Ga", "2c", 0, 0.5, 0.25], ["O", "8g", 0.1971, 0.2638, 0.3826]], "relaxed_in": "r²SCAN+U (U = 1.7 eV on Mn)", "before_relaxation": {"source": "a calculated one from the Open Quantum Materials Database", "space_group": "I-4", "cell": {"a": 4.767, "c": 8.388}, "sites": [["Mn", "2a", 0, 0, 0], ["Ga", "2b", 0, 0, 0.5], ["Ga", "2c", 0, 0.5, 0.25], ["O", "8g", 0.2016, 0.2604, 0.3807]]}}, "notes_on_the_results": {"notes": ["Through its 4 O, Mn shares corners with 8 Ga. Through its 4 O, each Ga shares corners with 4 Mn and 4 Ga (Ga–O–Ga 119°).", "The crystal lies 113 meV per atom above another structure of this formula, one built by analogy with a form of CoGa₂O₄, in space group Fd-3m. That structure has a formation energy of −2.165 eV per atom and 10.8 Å³ per atom, and is listed with 14 atoms in its primitive cell. On its own mesh of k-points, that structure's gap is 2.3 eV in r²SCAN+U (a full calculation may find another magnetic order, and a gap that differs by about 1 eV).", "Occupations of the d shells' natural orbitals, out of 1 for each spin, with U = 1.7 eV on Mn: Mn, majority 1.00, 0.99 × 4 and minority 0.09, 0.06 × 2, 0.03 × 2."]}, "run_times": {"relaxation_and_ground_state": ["The learned potential PET-OMat, first guess at the structure, which DFT may not use (7 atoms): 13 s on 4 vCPUs (AMD EPYC).", "r²SCAN+U single point, 7 runs (spin-polarised): from 8 s (7 atoms, 128 k-points, light settings) to 19 s (7 atoms, 8×8×8 k-mesh) on 4 vCPUs (AMD EPYC), summing to 89 s.", "r²SCAN+U single point, 2 runs (14 atoms, spin-polarised): 9 s (64 k-points, light settings) and 23 s (256 k-points) on 16 vCPUs (AMD EPYC).", "r²SCAN+U relaxation (7 atoms, 5×5×5 k-mesh, spin-polarised, 5 steps): 13 s on 4 vCPUs (AMD EPYC).", "r²SCAN+U single point with band energies, 2 runs (14 atoms, 256 k-points, spin-polarised): 18 s (bands at 22 k-points) and 49 s (bands at 229 k-points) on 16 vCPUs (AMD EPYC).", "Together these used 34 vCPU-minutes."]}}